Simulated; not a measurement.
{"formula": "La2Au4GaSn3", "space_group": "P-4m2", "property": "optical response and colour of a metal", "method": {"name": "r²SCAN", "program": "dft", "known_error": "In our tests on 21 metals, its reflectance near 633 nm missed the measured one by 4 percentage points in the median, but by 19 to 28 in copper, TiN and AuAl₂, and in an earlier test by 38 in VN."}, "notes": ["The spectrum is that of independent particles, without local fields or spin–orbit coupling. The free electrons' damping isn't calculated, but taken as 0.1 eV. The transitions between bands are smeared by 0.1 eV, and their lifetimes, which would smooth peaks and dips, are left out.", "A reflectance is a flat surface's at normal incidence, and the colour is that of its mirror reflection in daylight. They and ε are means over polarisations. The film is free-standing and has that mean ε, and the sunlight is AM1.5G. The sphere is far smaller than the wavelength, and a value for a range is a mean over photon energy.", "r²SCAN puts the filled d bands of Au too high, so any transitions from them begin too low, in a true metal by some tenths of an eV. r²SCAN misplaces the f levels of La, so the transitions from or to them are unreliable.", "The lowest plasmon is taken as the first energy at which ε₁ rises through zero with an ε₂ under 2, or under 5 if that zero is sharp. The strongest peak of energy loss can lie far higher. Over 8 eV ε₁ often grazes zero, so the plasmon can be many eV wide, and another zero could have counted. Its energy hasn't been tested against measurement."], "values": {"unscreened_plasma_energy_of_free_electrons_eV": 4.74, "least_unscreened_plasma_energy_over_polarisations_eV": 3.95, "polarisation_of_plasmon_and_onset": "across c", "lowest_plasmon_eV": 12.02, "interband_onset_eV": null, "reflectance_percent": {"450 nm": 53, "550 nm": 54, "633 nm": 55, "650 nm": 54}, "permittivity_at_633_nm": {"ε1": 0.34, "ε2": 22}, "interband_ε2": {"0.5 eV": 41, "0.75 eV": 32, "1 eV": 22, "1.25 eV": 17, "1.5 eV": 19, "2 eV": 22, "3 eV": 13, "5 eV": 6.4}, "colour_CIELAB": {"L*": 79, "a*": 1, "b*": 2, "C*": 2}, "sunlight_absorbed_by_an_opaque_piece_percent": 42, "daylight_through_a_10_nm_film_percent": 23, "width_of_hyperbolic_range_eV": 0.0, "absorption_of_a_small_sphere_in_water_um2_per_um3": {"400 to 700 nm": 16, "700 to 1350 nm": 6.6}, "mean_interband_ε2_from_800_to_2500_nm": 24}, "structure": {"cell": {"a": 4.611, "c": 11.057}, "sites": [["La", "2g", 0, 0.5, 0.2472], ["Au", "1a", 0, 0, 0], ["Au", "1b", 0.5, 0.5, 0], ["Au", "2g", 0, 0.5, 0.6254], ["Ga", "1c", 0.5, 0.5, 0.5], ["Sn", "1d", 0, 0, 0.5], ["Sn", "2g", 0, 0.5, 0.8652]], "relaxed_in": "r²SCAN", "starting_structure": "a calculated one from the Alexandria database"}, "ground_state": {"method": "r²SCAN", "program": "dft", "energy_above_hull_meV_per_atom": 10, "magnetic_order": "none"}, "notes_on_the_results": {"notes": ["The free electrons' plasma energy is 4.74 eV (5.1 across c and 4.0 along c). The plasmon is given for light polarised across c, where the crystal conducts best. That polarisation's ε₁ first rises through zero at 1.34 eV, but with an ε₂ of 17 that is too damped to count as a plasmon. The lowest zero that is sharp, or has little loss, is the plasmon at 12.02 eV.", "Up to 8 eV, the mean ε₂ of the transitions between bands has a local peak of 22 at 1.9 eV. For light polarised across c, the ε₂ of the transitions between bands is already over 1 at 0.3 eV, the lowest energy that is looked at, so no onset is given. A clear window, in which it stays under 1 just above the plasmon, is looked for only where the plasmon lies under 5 eV.", "At 633 nm, depending on the polarisation, it reflects 57% across c and 50% along c, a contrast of 7 points.", "The absorption of a small sphere of it in water has no strong, clear peak between 0.5 and 5 eV, but rises to 81 μm² per μm³ by 5 eV. The sphere's plasmon needs ε₁ near −3.5 and a small ε₂.", "From 1.97 eV to 2.61 eV, ε₁ is negative for one polarisation and positive for another, and that is the widest of several such stretches. But to count as hyperbolic it has to be larger in size than ε₂ in both, and no such range is 0.05 eV wide. Within that stretch it comes nearest at 2.12 eV, where ε is −3.9 + 22i across c and 0.88 + 17i along c."]}, "run_times": {"this_property": ["r²SCAN single point with independent-particle optics (10 atoms, 256 k-points, 128-point k-mesh for the optics, 168 bands, k·p interpolation between the k-points): 2.1 min on 4 vCPUs (AMD EPYC)."]}}